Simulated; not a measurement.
{"formula": "Ca2FeRuB2", "space_group": "P-4m2", "property": "magnetic moments under pressure", "method": {"name": "r²SCAN+rVV10, from cells of slightly less and more volume with the shape and atoms relaxed, at 0 K", "program": "our DFT code", "known_error": "In our tests of r²SCAN on three strongly magnetic metals, the net moment's fall with pressure was within 12% of the measured one in two of them, but three times too small in YFe₂, and in 29 crystals whose d ln m/d ln V was 1 or more, another meta-GGA found no magnetic order in half, and typically differed by a factor of two in the rest."}, "notes": ["Its molecules, chains or layers are only weakly bound to one another, so the modulus, and any slope per GPa, is rough.", "The remaining notes are on the crystal's structure and ground state.", "r²SCAN puts the magnetic metals Cr, Fe and Co too low in energy beside many of their compounds, so one that has been made can seem unstable, most of all where that element is among its competing phases.", "r²SCAN+rVV10 can give a metal moments that are too large, or that the real one lacks, and can choose the wrong order."], "structure": {"cell": {"a": 3.715, "c": 8.16}, "sites": [["Ca", "2g", 0, 0.5, 0.3001], ["Fe", "1a", 0, 0, 0], ["Ru", "1b", 0.5, 0.5, 0], ["B", "2g", 0, 0.5, 0.8871]], "relaxed_in": "r²SCAN+rVV10", "starting_structure": "a calculated one, made by putting other elements into a structure from the Materials Project or the Crystallography Open Database and relaxing it with the learned potential PET-OMat"}, "values": {"log_moment_slope_with_log_volume": -0.98, "hydrostatic_bulk_modulus_GPa": 41.8}, "ground_state": {"method": "r²SCAN+rVV10", "program": "our DFT code", "energy_above_hull_meV_per_atom": 55, "magnetic_order": "ferromagnetic"}, "repeats": [{"of": "a calculation under pressure", "report": ["This is VASP's calculation of the response to pressure, in r²SCAN+rVV10, after the crystal was relaxed again.", "Under pressure: with 2% less and more volume (steps of 0.02 in ln V), and the shape and atoms relaxed, in the same magnetic order, the pressure changes by +0.90 and −0.79 GPa, which is a bulk modulus of 42.1 GPa.", "The integral of the spin density's size, which is 0.49 μB per atom, changes by +1.56% when squeezed and by −2.13% when stretched, so d ln m/d ln V is −0.92. The net moment changes by −0.007 and −0.002 μB per formula unit.", "To allow for noise, this repeat takes a kink 1.5 times as large as a first run would. It may leave a strained cell's shape less fully relaxed."], "run_times": {"this_calculation": ["The learned potential PET-OMat, finite-difference Hessian to precondition DFT's relaxation, 4 runs (6 atoms): 10 to 11 s each on 4 vCPUs, summing to 43 s."]}}], "notes_on_the_results": {"notes": ["With 2% less and more volume (steps of 0.02 in ln V), and the shape and atoms relaxed, in the same magnetic order, the pressure changes by +0.90 and −0.78 GPa, which is a bulk modulus of 41.8 GPa. Each 1% of volume changes a by 0.25% and c by 0.51%.", "The integral of the spin density's size, which is 0.49 μB per atom, changes by +1.65% when squeezed and by −2.26% when stretched, so d ln m/d ln V is −0.98. The net moment changes by −0.006 and −0.004 μB per formula unit."]}, "run_times": {"this_property": ["Our DFT code, r²SCAN+rVV10 relaxation in a fixed cell, 7 runs (6 atoms, 768 k-points, spin-polarised): from 12 s to 30 s (both of those: 3 steps) on 16 vCPUs (AMD EPYC), summing to 2.8 min."]}}